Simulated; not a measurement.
{"formula": "Hg3BeSe4", "space_group": "I-42m", "property": "Raman spectrum", "method": {"name": "harmonic modes at Γ, from force constants by displacements in r²SCAN+rVV10, and Born charges and Raman tensors by perturbation theory in r²SCAN, with Placzek's formula for a powder's areas at 532 nm and 300 K, off resonance", "program": "The DFT code, with our own scripts for the modes, their symmetries and their areas", "known_error": "In our tests on 40 insulators, half of 110 measured Raman lines were met within 1.4%, and nine in ten within 7%."}, "notes": ["Strongest means of largest area. Widths aren't calculated, and a narrow line may stand taller.", "Only a few kinds of bond are examined in naming a mode's motion, so it may also stretch others.", "Stability away from Γ wasn't calculated.", "The values leave out spin–orbit coupling."], "caution": "Some of these results are doubtful; see the notes after them.", "values": {"lines_allowed_by_symmetry": 14, "strongest_line_cm-1": null, "strongest_line_percent_of_area": null, "strongest_line_efficiency_1e-9_per_cm_per_sr": null, "total_efficiency_1e-9_per_cm_per_sr": null, "lines": [{"frequency_cm-1": 18, "symmetry": "E", "area_percent_of_strongest": null, "kinetic_energy_and_motion": "Hg 83%, Se 17%"}, {"frequency_cm-1": 28, "symmetry": "B1", "area_percent_of_strongest": null, "kinetic_energy_and_motion": "Hg 87%"}, {"frequency_cm-1": 41, "symmetry": "B2", "area_percent_of_strongest": null, "kinetic_energy_and_motion": "Hg 79%, Se 18%"}, {"frequency_cm-1": 49, "symmetry": "E", "area_percent_of_strongest": null, "kinetic_energy_and_motion": "Hg 80%, Se 18%"}, {"frequency_cm-1": 116, "symmetry": "E", "area_percent_of_strongest": null, "kinetic_energy_and_motion": "Se 53%, Hg 46%; stretches Hg–Se"}, {"frequency_cm-1": 124, "symmetry": "B2", "area_percent_of_strongest": null, "kinetic_energy_and_motion": "Se 52%, Hg 47%; stretches Hg–Se"}, {"frequency_cm-1": 167, "symmetry": "B2", "area_percent_of_strongest": null, "kinetic_energy_and_motion": "Se 90%; bends BeSe₄ groups"}, {"frequency_cm-1": 167, "symmetry": "E", "area_percent_of_strongest": null, "kinetic_energy_and_motion": "Se 85%, Hg 15%; turns BeSe₄ groups"}, {"frequency_cm-1": 168, "symmetry": "A1", "area_percent_of_strongest": null, "kinetic_energy_and_motion": "Se 100%; bends BeSe₄ groups"}, {"frequency_cm-1": 175, "symmetry": "E", "area_percent_of_strongest": null, "kinetic_energy_and_motion": "Se 88%; bends BeSe₄ groups"}, {"frequency_cm-1": 191, "symmetry": "A1", "area_percent_of_strongest": null, "kinetic_energy_and_motion": "Se 100%; stretches Be–Se symmetrically"}, {"frequency_cm-1": 198, "symmetry": "B1", "area_percent_of_strongest": null, "kinetic_energy_and_motion": "Se 87%; bends BeSe₄ groups"}, {"frequency_cm-1": 440, "symmetry": "E", "area_percent_of_strongest": null, "kinetic_energy_and_motion": "Be 94%; stretches Be–Se antisymmetrically"}, {"frequency_cm-1": 453, "symmetry": "B2", "area_percent_of_strongest": null, "kinetic_energy_and_motion": "Be 94%; stretches Be–Se antisymmetrically"}], "optical_modes_by_where_symmetry_allows_them": {"Raman": "2A1 + 2B1", "Raman and infrared": "4B2 + 6E", "neither Raman nor infrared": "A2"}, "mean_electronic_permittivity": null}, "structure": {"cell": {"a": 5.894, "c": 11.666}, "sites": [["Hg", "2a", 0, 0, 0], ["Hg", "4d", 0, 0.5, 0.25], ["Be", "2b", 0, 0, 0.5], ["Se", "8i", 0.2191, 0.2191, 0.3886]], "relaxed_in": "r²SCAN+rVV10", "starting_structure": "a calculated one from the Alexandria database"}, "ground_state": {"method": "r²SCAN+rVV10", "program": "dft", "energy_above_hull_meV_per_atom": 38, "magnetic_order": "none"}, "notes_on_the_results": {"notes": ["In r²SCAN+rVV10 the crystal has almost no gap, so any laser would be in resonance.", "In r²SCAN+rVV10 the least direct gap is only 0.30 eV, just under our limit of 0.3 eV, below which the response to a field may not be converged.", "In r²SCAN+rVV10 the least direct gap is only 0.30 eV, under our limit of 0.7 eV, below which a response of third order depends strongly on the gap, and may not be converged. So the lines' areas, the permittivity and any longitudinal frequency are unsettled, and nothing that rests on them counts as a value.", "Its lines under 50 cm⁻¹ aren't counted among the strongest, in the shares or in the efficiencies. They lie close to the laser's own line, and their areas go nearly as the inverse square of an unsure frequency. As calculated, and in percent of the strongest line above 50 cm⁻¹, those areas are 223 at 18, under 1 at 28, 252 at 41 and 159 at 49 cm⁻¹.", "By the unsettled areas, the line of largest area above 50 cm⁻¹, at 440 cm⁻¹ and of symmetry E, has an efficiency of 11363 × 10⁻⁹ per cm and steradian, and 33% of the area of all the transverse lines above 50 cm⁻¹. Together, they have 34141 × 10⁻⁹ per cm and steradian.", "With a least direct gap of only 0.30 eV in r²SCAN+rVV10, the Raman strengths are rough, and in our test a gap of 1.2 eV gave ZnO the wrong strongest line. They grow fast as a gap narrows, so any error in the gap shows in them, and a laser of 2.33 eV that is near the real gap, or above it, gives other strengths, by resonance.", "The lowest frequency is too near zero to tell whether the crystal would distort, since for such a vibration a real one under 20 cm⁻¹ can't be told from an imaginary one.", "Polar modes are given at their transverse frequencies, with only the Raman area that is scattered within about 15 cm⁻¹ of those. Their longitudinal and oblique waves scatter at other frequencies, up to 464 cm⁻¹, and are left out of the lines, the total and the shares.", "The remaining notes are on the crystal's structure and ground state.", "In r²SCAN+rVV10, a gap as narrow as this crystal's is often half the real one, or less."]}, "run_times": {"this_property": ["r²SCAN+rVV10 finite-difference Γ-point phonons with their ground state, 2 runs (8 atoms): 96 s (200 k-points) and 12 min (800 k-points) on 16 vCPUs (AMD EPYC).", "r²SCAN DFPT permittivity and Born charges with their ground state (8 atoms, 200 k-points, further k-points of its own for the field's response): 38 s on 16 vCPUs (AMD EPYC).", "r²SCAN DFPT Raman tensors and χ⁽²⁾ with their ground state (8 atoms, 4×4×4 k-mesh, 9×9×9 k-mesh for the density and further k-points of its own for the field's response): 12 min on 16 vCPUs (AMD EPYC).", "Together these used 7.0 vCPU-hours."]}}